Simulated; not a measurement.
{"material": "amorphous Hf₅₆Ba₄₄ oxynitride with 33% N", "family": "amorphous high-κ oxides", "design": {"base": "Hf", "second": "Ba", "second_percent": 44, "third": null, "third_percent": 0, "fourth": null, "fourth_percent": 0, "nitrogen": 33}, "nominal_atomic_percent": {"Ba": 18.81, "Hf": 23.94, "N": 18.89, "O": 38.36}, "method": "One cell of this glass, which learned potentials quenched from the melt and DFT then relaxed. One cell's values scatter about the glass's. Springs kept the hot anions from pairing. So fast a quench leaves more disorder than a real glass has, and the composition may really crystallise or unmix. VASP then calculated the cells in r²SCAN+rVV10 at one k-point, without spin. A cell counts as relaxed if no force is over 0.15 eV/Å. A learned potential proposes how the ions follow a strain or a field, and directions in which it slides are pinned. That can leave one cell's modulus a fifth too high. The moduli are Voigt's averages, an upper bound. Neighbours are counted within 1.32 times the cation's usual distance to its three nearest anions, and their means are over the cations. The mean bond length averages each kind of bond's median. The formation energy is from the elements' crystals and molecules, whose runs had their own cutoff and k-meshes, with no correction. The electrons' responses are plain r²SCAN's. The spectrum is of independent electrons on a finer mesh, with the empty bands raised by HSE06's shift. Tauc's line is fitted where α is 30,000 to 200,000 per cm, and no gap is given where it ends well below the cells' lowest transitions. The index is at 633 nm, from ε∞ in a finite field, with that spectrum's dispersion.", "check_against_measurements": {"summary": "Against measurements on dense films and bulk glasses of oxides and oxynitrides, this method's mean error, and its root-mean-square error in a change, were: density 1% low and 5% (45 cases); Young's modulus 18% low and 21% (29 cases); index 1% high and 3% (34 cases); dielectric constant κ 3% low and 37% (76 cases); Tauc gap 13% low and 23% (31 cases, and 1 with no value). Over amorphous materials of all sorts, they were 1% high and 2% for 50 bond lengths, and 1% high and 13% for 53 coordination numbers. No formation energy or thermal conductivity was compared.", "properties": {"density": {"bar": "met", "least_change_taken_as_resolved": "12%"}, "Young's modulus": {"bar": "missed, with an error in a change of 21% (23% among films), against a bar of 11% and 64% for predicting no change", "least_change_taken_as_resolved": "26%"}, "refractive index": {"bar": "missed, with an error in a change of 4.1% among films, against a bar of 3.5% and 19% for predicting no change", "least_change_taken_as_resolved": "7%"}, "dielectric constant κ": {"bar": "missed, with an error in a change of 37% (45% among films), against a bar of 15% and 90% for predicting no change", "least_change_taken_as_resolved": "57%"}, "Tauc gap": {"bar": "missed, with an error in a change of 23%, against a bar of 9% and 39% for predicting no change", "least_change_taken_as_resolved": "26%"}, "mean bond length": {"bar": "missed, with an error in a change of 2.7% among films, against a bar of 2% and 22% for predicting no change", "least_change_taken_as_resolved": "4%"}, "mean coordination number": {"bar": "missed, with an error in a change of 13% (15% among films), against a bar of 10% and 69% for predicting no change", "least_change_taken_as_resolved": "17%"}}}, "atoms_in_the_cell": {"Ba": 19, "Hf": 25, "N": 20, "O": 39}, "density_g_per_cm3": 7.011, "youngs_modulus_gpa": 62.73, "mean_coordination": 5.682, "mean_bond_length_angstrom": 2.435, "formation_energy_ev_per_atom": -2.761, "static_dielectric_constant": 14.25, "refractive_index": 2.079, "tauc_gap_ev": 3.479, "bulk_modulus_gpa": 61.044, "shear_modulus_gpa": 23.605, "electronic_dielectric_constant": 4.105, "hse06_gap_between_levels_at_gamma_ev": 3.166, "failures": [], "structure_from_the_learned_potential": {"cubic_cell_side_angstrom": 12.407, "positions_angstrom": {"Ba": [[8.99, 9.633, 9.843], [4.193, 11.731, 1.789], [4.709, 8.552, 7.945], [0.929, 10.437, 10.612], [10.505, 8.768, 4.535], [1.186, 2.178, 7.303], [7.839, 5.544, 7.721], [1.079, 2.949, 2.374], [7.098, 11.384, 5.783], [8.917, 3.758, 0.741], [5.081, 5.37, 1.228], [1.751, 8.524, 1.861], [6.428, 2.153, 3.655], [3.647, 2.412, 11.175], [5.674, 8.728, 11.788], [9.179, 12.19, 2.629], [3.645, 5.113, 5.534], [0.008, 0.03, 4.768], [0.52, 8.666, 7.353]], "Hf": [[4.165, 5.152, 9.001], [2.558, 6.646, 11.143], [1.031, 5.337, 8.806], [10.466, 9.38, 1.095], [9.988, 0.496, 11.412], [12.295, 3.611, 11.464], [12.395, 11.754, 1.292], [5.252, 8.184, 3.747], [11.096, 11.631, 7.782], [5.254, 11.703, 9.684], [8.185, 0.47, 8.789], [11.187, 5.896, 2.442], [11.888, 6.705, 11.901], [8.176, 5.361, 4.033], [11.071, 5.437, 5.714], [6.944, 0.717, 12.356], [3.759, 10.504, 5.11], [7.052, 3.302, 10.193], [3.42, 1.483, 4.67], [2.545, 11.646, 7.713], [5.053, 1.979, 7.658], [10.48, 2.586, 8.566], [7.788, 7.845, 2.008], [8.454, 6.762, 11.25], [9.54, 2.738, 5.536]], "N": [[11.722, 10.35, 2.497], [8.067, 12.311, 10.729], [6.447, 2.597, 11.972], [10.806, 1.501, 6.847], [10.43, 4.112, 4.229], [11.455, 7.614, 1.386], [0.849, 5.407, 10.894], [5.431, 3.463, 8.986], [5.387, 9.364, 5.445], [4.005, 5.162, 11.035], [8.424, 2.526, 8.835], [7.028, 7.053, 3.8], [2.696, 9.854, 6.75], [2.555, 6.786, 9.09], [4.65, 2.613, 5.776], [10.95, 11.242, 12.263], [6.229, 0.324, 8.083], [11.65, 4.772, 0.761], [10.37, 6.975, 10.7], [0.691, 11.992, 8.148]], "O": [[3.573, 1.783, 2.705], [1.722, 2.558, 4.818], [8.934, 1.172, 0.583], [8.91, 11.367, 7.695], [7.137, 6.608, 0.502], [1.278, 2.509, 12.164], [10.384, 0.545, 9.372], [3.507, 9.636, 3.367], [8.12, 4.843, 10.73], [7.413, 7.499, 9.824], [11.299, 10.01, 8.92], [2.562, 4.192, 8.171], [7.25, 4.26, 2.692], [4.784, 12.191, 4.499], [10.213, 4.135, 7.137], [12.059, 6.502, 4.202], [6.067, 8.912, 2.0], [6.172, 10.058, 9.616], [3.48, 1.089, 8.456], [4.028, 6.646, 3.554], [0.094, 5.997, 7.152], [8.633, 1.18, 4.647], [10.644, 2.446, 11.188], [2.493, 0.005, 5.753], [12.029, 0.946, 2.385], [11.305, 10.581, 6.054], [0.976, 8.062, 11.642], [12.253, 3.532, 9.218], [3.598, 7.6, 0.189], [7.858, 3.945, 5.505], [9.051, 9.397, 2.576], [5.179, 6.062, 7.544], [6.69, 0.159, 1.833], [5.172, 12.278, 11.607], [9.466, 6.521, 5.666], [8.725, 8.623, 0.088], [1.77, 11.159, 0.719], [9.253, 6.231, 2.45], [3.464, 10.887, 9.418]]}}, "structure_relaxed_by_dft": {"cubic_cell_side_angstrom": 12.362, "positions_angstrom": {"Ba": [[8.932, 9.6, 9.78], [4.216, 11.656, 1.775], [4.688, 8.514, 7.943], [0.887, 10.347, 10.55], [10.504, 8.736, 4.455], [1.206, 2.145, 7.277], [7.783, 5.536, 7.669], [1.088, 2.968, 2.354], [7.096, 11.33, 5.699], [8.865, 3.736, 0.786], [5.044, 5.374, 1.254], [1.725, 8.486, 1.876], [6.41, 2.149, 3.622], [3.662, 2.386, 11.198], [5.642, 8.784, 11.749], [9.217, 12.151, 2.632], [3.587, 5.13, 5.549], [0.06, 0.039, 4.737], [0.472, 8.603, 7.283]], "Hf": [[4.17, 5.113, 9.009], [2.549, 6.617, 11.123], [1.058, 5.284, 8.774], [10.406, 9.331, 1.025], [9.959, 0.495, 11.339], [12.24, 3.595, 11.404], [0.01, 11.711, 1.247], [5.193, 8.154, 3.742], [11.034, 11.587, 7.703], [5.167, 11.701, 9.615], [8.149, 0.461, 8.716], [11.116, 5.839, 2.461], [11.836, 6.7, 11.893], [8.13, 5.373, 4.037], [11.047, 5.418, 5.702], [6.954, 0.679, 12.31], [3.72, 10.481, 5.1], [7.094, 3.299, 10.162], [3.432, 1.476, 4.631], [2.524, 11.571, 7.728], [5.051, 1.978, 7.65], [10.456, 2.567, 8.546], [7.736, 7.86, 2.01], [8.393, 6.774, 11.242], [9.511, 2.737, 5.52]], "N": [[11.679, 10.308, 2.44], [8.053, 12.269, 10.672], [6.478, 2.575, 11.938], [10.808, 1.483, 6.806], [10.36, 4.124, 4.18], [11.394, 7.57, 1.421], [0.81, 5.394, 10.85], [5.438, 3.434, 9.003], [5.348, 9.351, 5.44], [3.962, 5.098, 11.05], [8.387, 2.511, 8.754], [6.971, 7.055, 3.805], [2.639, 9.792, 6.729], [2.577, 6.746, 9.069], [4.611, 2.627, 5.772], [10.914, 11.19, 12.186], [6.207, 0.312, 7.997], [11.578, 4.739, 0.753], [10.318, 7.212, 10.766], [0.679, 11.963, 8.141]], "O": [[3.604, 1.834, 2.667], [1.687, 2.483, 4.784], [8.941, 1.161, 0.579], [8.88, 11.316, 7.609], [7.106, 6.59, 0.512], [1.246, 2.468, 12.118], [10.336, 0.528, 9.295], [3.457, 9.6, 3.376], [8.183, 4.843, 10.706], [7.343, 7.476, 9.803], [11.238, 9.951, 8.825], [2.594, 4.119, 8.186], [7.199, 4.277, 2.689], [4.756, 12.157, 4.431], [10.198, 4.098, 7.098], [12.038, 6.458, 4.195], [5.999, 8.9, 2.012], [6.149, 10.081, 9.526], [3.566, 0.997, 8.562], [3.95, 6.614, 3.538], [0.14, 5.919, 7.109], [8.607, 1.18, 4.632], [10.579, 2.455, 11.045], [2.555, 0.021, 5.801], [12.007, 0.941, 2.367], [11.281, 10.559, 5.973], [0.986, 8.023, 11.668], [12.232, 3.519, 9.167], [3.609, 7.578, 0.207], [7.82, 3.929, 5.497], [9.029, 9.39, 2.55], [5.18, 6.019, 7.526], [6.707, 0.117, 1.834], [5.167, 12.214, 11.562], [9.441, 6.517, 5.663], [8.569, 8.673, 0.107], [1.788, 11.07, 0.709], [9.184, 6.254, 2.47], [3.418, 10.756, 9.418]]}}, "run_times": ["melt and quench on the learned potential PET-MAD-S 1.6 (with VASP's single points, to correct its pressure), 6 runs (96 to 103 atoms): 4,354 to 11,588 s each on 4 vCPUs (AMD EPYC, Intel Xeon).", "r²SCAN+rVV10 relaxation in VASP, 6 runs (96 to 103 atoms): 647 to 1,199 s each on 16 vCPUs (AMD EPYC).", "r²SCAN response to a field in VASP, 4 runs (96 to 103 atoms): 2,069 to 4,391 s each on 16 vCPUs (AMD EPYC, Intel Xeon).", "r²SCAN+rVV10 force constants in VASP, 4 runs (96 to 103 atoms): 705 to 1,352 s each on 16 vCPUs (AMD EPYC, Intel Xeon).", "r²SCAN+rVV10 elastic constants in VASP, 6 runs (96 to 103 atoms): 1,520 to 3,340 s each on 16 vCPUs (AMD EPYC, Intel Xeon).", "HSE06 levels in VASP, 4 runs (96 to 103 atoms): 320 to 754 s each on 16 vCPUs (AMD EPYC).", "r²SCAN optical spectrum in VASP, 4 runs (96 to 103 atoms): 841 to 2,044 s each on 16 vCPUs (AMD EPYC, Intel Xeon)."]}